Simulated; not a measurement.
{"formula": "Ti2N2BrCl", "space_group": "Pmm2", "property": "band gap", "method": {"name": "HSE06, without phonons or spin–orbit coupling, but for the values that name the coupling", "program": "dft", "known_error": "We have no test on such crystals, and in our tests on other compounds of early transition metals HSE06 was usually wider than the measured gap, mostly an edge of absorption, by 0.4 to 1.0 eV."}, "values": {"band_gap_eV": 1.6, "gap_type": "direct", "valence_top_at": "Γ", "conduction_bottom_at": "Γ", "least_direct_gap_eV": 1.6, "band_gap_with_spin_orbit_eV": 1.6}, "structure": {"cell": {"a": 3.304, "b": 3.917, "c": 8.07}, "sites": [["Ti", "1a", 0, 0, 0], ["Ti", "1d", 0.5, 0.5, 0.1891], ["N", "1b", 0, 0.5, 0.0503], ["N", "1c", 0.5, 0, 0.1391], ["Br", "1b", 0, 0.5, 0.4349], ["Cl", "1c", 0.5, 0, 0.7734]], "relaxed_in": "r²SCAN+rVV10", "starting_structure": "a calculated one from the Open Quantum Materials Database"}, "ground_state": {"method": "r²SCAN+rVV10", "program": "dft", "energy_above_hull_meV_per_atom": 2, "band_gap_eV": 0.89, "magnetic_order": "none"}, "notes_on_the_results": {"notes": ["Spin–orbit coupling doesn't change the gap in r²SCAN on this structure, and so is taken not to change HSE06's."]}, "run_times": {"this_property": ["HSE06 single point (6 atoms, 128 k-points): 9 s on 16 vCPUs (AMD EPYC).", "r²SCAN single point, 2 runs (6 atoms): 10 s (378 k-points) and 12 s (80 k-points) on 4 vCPUs (Intel Xeon).", "r²SCAN single point with band energies, 2 runs (6 atoms, 210 k-points): 12 s (bands at 5 k-points) and 14 s (bands at 225 k-points) on 4 vCPUs (Intel Xeon).", "r²SCAN+SOC single point with band energies (6 atoms, 144 k-points, with a search for the band edges over many further k-points): 13 s on 16 vCPUs (AMD EPYC).", "Together these used 9.1 vCPU-minutes.", "Of these, the runs added for a study of the band edges with spin–orbit coupling (methods run: r²SCAN, r²SCAN+SOC) used 6.7 vCPU-minutes.", "A calculation may also rest on runs that weren't added for it."]}}